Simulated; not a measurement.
{"fragment": "Mo((CH3)3CN)2(HN(CH3)2)(NH)", "formula": "MoC10H26N4", "face": "β-Mo₂N(001)", "about": "Part of a network of reactions for the thermal atomic layer deposition of Mo2N on itself. The slab was cut from the crystal at rev-vdW-DF2's lattice (a = 4.244, c = 7.987 Å), and is 10.3 Å thick, with its lowest 67% of atoms held and Mo and N outermost. In rev-vdW-DF2 it had the lowest surface energy of 12 endings with the film's own formula, of 8 low-index faces that aren't polar, each in its smallest cell. In rev-vdW-DF2's tests of this slab with Cl, CO and an adatom, a finer k-mesh than the energies' moved an energy of adsorption by up to 0.03 eV (1.3%), a wider cell (where the site was the same) by 0.01 eV (0.4%), and more held layers by 0.01 eV (0.6%), where the percentages are of those energies' mean size. In rev-vdW-DF2 3.5% of the bulk crystal's phonon modes are imaginary, down to 125i cm⁻¹, so it may distort, though this slab didn't. By that functional's static energies this ending would take up more N wherever the film is stable, so a lone fragment here binds to a face that would probably be partly covered. Vibrations are taken on a rigid slab, so by the reduced mass the stretch of a bond to one of its N, other than H's, can be a quarter or more too low. The film is taken to be this form of the crystal, though it may grow in another, or be amorphous.", "method": "Plane-wave PAW DFT. rev-vdW-DF2 made the structures and vibrations, from starts that learned potentials proposed, and r²SCAN+rVV10, optB88-vdW and RPBE are single points on those structures. optB88-vdW is close kin to rev-vdW-DF2, so their agreement shows little, and RPBE has no dispersion, so it binds large fragments too weakly. A star marks what is adsorbed. Each fragment is alone in its cell on a clean face, where a film that grows is crowded and rough. Energies are electronic, with no zero-point energy unless they say so. The slab is Mo108N54, with its lowest 108 atoms held, in a cell of 1.62 nm² by 30 Å, with a dipole correction. Its k-mesh is 2×2 shifted for structures and 2×2 shifted for energies, which are extrapolated from a Gaussian smearing of 0.2 eV. Each energy had a search for lower electronic states. rev-vdW-DF2's also tested for a magnet, and the other methods have spin only where it found one. Free molecules and solids were relaxed in rev-vdW-DF2 too, in cells and meshes of their own, and each method has one cutoff for them and the slab. Atoms count as bonded within 1.22 times the sum of their covalent radii plus 0.1 Å, and hollows of different stacking aren't told apart. Wavenumbers are with the slab held still, so by the reduced mass the stretch of a bond to one of its atoms is too low, by up to about half where that atom is much the lighter.", "search": "The learned potential PET-MAD relaxed 112 starts, which were made by docking it at random sites. It then tried 96 changes to the lowest. Another learned potential relaxed 144 more starts. DFT relaxed 5 of the proposed structures. Its state came from none of those searches' starts, but from a second search or a saddle's descent.", "known_errors": ["Against 9 binding energies of H, O and small molecules on Ru, Rh and Ir, derived from measurements, the mean absolute error was 0.33 eV (29% of the mean size) in rev-vdW-DF2, 0.49 (43%) in r²SCAN+rVV10, 0.33 (29%) in optB88-vdW and 0.29 (25%) in RPBE. In rev-vdW-DF2, all of them were too strong. RPBE's error is mostly that of NH₃ and two alkanes, which it binds too weakly or not at all. In rev-vdW-DF2, 7 differences between them of over 0.2 eV (0.61 on average) were 25% off, and 100% had the right sign. So rev-vdW-DF2 missed our pass mark (0.2 eV and 25%, with differences under 50% off and 85% right in sign). Trends between faces are barely tested. No measured case had a halogen, a precursor or a large ligand, or was on Mo or a compound.", "In all 26 whole reactions that were checked against tabulated enthalpies (of metal halides, carbonyls and RuO₄), all four methods put the way from the gaseous precursor to the film too far uphill, by a mean 1.6 to 1.9 eV a molecule (47% to 57% of the mean size). Their spread doesn't show this error, and how it's shared among the steps is unknown.", "A random 75 early fragments were searched again, about three times as hard and from another seed. In rev-vdW-DF2 that found a state over 0.1 eV lower (3% of a mean formation energy) in 6 of them, by at most 0.8 eV. The larger ones among them had had about 50 to 65 starts on PET-MAD, where later ones have 112."], "first_starts_that_became_something_else_on_PET-MAD": {"Mo((CH3)3CN)2(NH)* + HN(CH3)2*": 36, "Mo((CH3)3CN)2(HN(CH3)2)* + NH*": 6}, "formation_energy_eV": {"reaction": "Mo(solid) + 10 CH4(g) + 4 NH3(g) → Mo((CH3)3CN)2(HN(CH3)2)(NH)* + 13 H2(g)", "rev-vdW-DF2": 3.97, "r²SCAN+rVV10": 4.55, "optB88-vdW": 3.48, "RPBE": 9.59, "range": "6.11 eV, 113% of their mean size (1.07 eV without RPBE)", "signs": "agree"}, "in_rev-vdW-DF2": {"bonded": "Mo to 4 Mo; N to 1 Mo (×3)", "bonds_to_the_slab_Å": {"Mo1–Mo(s)": [2.77, 2.79, 2.81, 3.08], "N15–Mo(s)": [1.99], "N29–Mo(s)": [1.97], "N40–Mo(s)": [1.96]}, "own_bonds_Å": {"C2–C6": 1.54, "C6–C7": 1.54, "C6–C11": 1.54, "Mo1–N15": 2.02, "C6–N15": 1.46, "C16–C20": 1.54, "C20–C21": 1.54, "C20–C25": 1.54, "Mo1–N29": 1.95, "C20–N29": 1.47, "Mo1–N34": 2.38, "C30–N34": 1.48, "N34–C36": 1.48, "Mo1–N40": 2.02}, "bader_charge_e": -1.17, "bader_charges_e": {"Mo1": 1.35, "C2": 0.02, "C6": 0.39, "C7": -0.01, "C11": 0.01, "N15": -1.14, "C16": 0.02, "C20": 0.38, "C21": 0.01, "C25": -0.04, "N29": -1.08, "C30": 0.31, "N34": -1.0, "C36": 0.3, "N40": -1.21}, "work_function_eV": {"clean": 4.16, "with_it": 3.0}, "d_band_centre_of_the_bonded_atoms_when_clean_eV": -0.31, "largest_move_of_a_slab_atom_Å": 0.24, "wavenumbers_cm-1": "52 68 74 82 89 96 113 121 127 136 142 156 180 195 203 212 214 217 232 237 245 257 260 264 273 289 299 308 329 341 367 374 396 401 417 434 454 488 500 508 526 571 631 638 756 766 772 868 868 870 877 891 915 924 965 972 975 977 982 989 1003 1005 1039 1100 1142 1147 1175 1180 1181 1185 1191 1225 1272 1282 1302 1319 1341 1346 1371 1383 1400 1402 1405 1411 1413 1418 1422 1427 1430 1431 1434 1439 1444 1448 1454 1456 1494 2726 2759 2796 2869 2911 2922 2927 2947 2952 2955 2962 2963 2988 2989 2993 2995 3011 3017 3018 3022 3030 3034 3040 3053 3239 3374", "poses_and_their_eV_above_it_on_the_structures_mesh": [["Mo to 4 Mo; N to 1 Mo (×3)", 0.0], ["Mo to 4 Mo and 1 N; N to 1 Mo (×2); H to 1 Mo; N to 2 Mo", 0.1], ["Mo to 4 Mo and 1 N; H to 1 Mo (×2); N to 1 Mo (×2); N to 2 Mo", 0.11], ["Mo to 4 Mo; H to 1 Mo; N to 1 Mo (×3)", 0.11], ["Mo to 4 Mo; N to 1 Mo (×3); H to 1 Mo", 0.13]], "structure_Å": "Mo1 0.00 0.00 1.85; C2 0.06 2.55 4.34; H3 1.01 2.01 4.46; H4 -0.76 1.85 4.58; H5 0.03 3.36 5.08; C6 -0.07 3.10 2.91; C7 1.18 3.95 2.63; H8 2.07 3.31 2.51; H9 1.38 4.68 3.43; H10 1.00 4.55 1.71; C11 -1.32 4.00 2.84; H12 -2.25 3.44 2.99; H13 -1.35 4.48 1.83; H14 -1.27 4.82 3.57; N15 -0.16 2.01 1.94; C16 3.75 0.83 3.16; H17 4.31 1.11 2.25; H18 3.15 1.69 3.48; H19 4.49 0.60 3.94; C20 2.86 -0.39 2.86; C21 2.06 -0.78 4.12; H22 1.55 -1.73 3.96; H23 1.32 -0.01 4.37; H24 2.74 -0.88 4.99; C25 3.74 -1.59 2.48; H26 3.12 -2.43 2.13; H27 4.35 -1.95 3.33; H28 4.49 -1.25 1.72; N29 1.94 -0.06 1.76; C30 -1.81 -0.98 4.37; H31 -2.76 -1.33 4.79; H32 -1.14 -1.84 4.24; H33 -1.35 -0.28 5.09; N34 -2.02 -0.30 3.08; H35 -2.39 -0.99 2.42; C36 -3.03 0.77 3.23; H37 -3.15 1.30 2.28; H38 -2.71 1.47 4.00; H39 -4.01 0.34 3.52; N40 -0.15 -2.01 1.88; H41 -0.25 -2.79 2.54; Mo(s) 1.93 -0.01 -0.20; Mo(s) -2.18 0.01 -0.33; Mo(s) -0.21 -2.02 -0.07; Mo(s) -0.18 2.01 -0.05"}, "run_times": ["a search for a fragment's poses with the learned potential PET-MAD (203 atoms): 2,251 s on 16 vCPUs (AMD EPYC).", "relaxations with a learned potential, and not DFT (203 atoms): 55 s on one shared H100.", "rev-vdW-DF2 relaxation of a slab, 6 runs (162 to 203 atoms): 446 to 3,146 s each on 16 vCPUs (AMD EPYC, Intel Xeon).", "rev-vdW-DF2 single point on a slab, with a search for lower electronic states, 4 runs (162 to 203 atoms): 199 to 2,450 s each on 16 vCPUs (AMD EPYC, Intel Xeon).", "r²SCAN+rVV10 single point on a slab, with a search for lower electronic states, 2 runs (162 to 203 atoms): 332 to 519 s each on 16 vCPUs (AMD EPYC, Intel Xeon).", "optB88-vdW single point on a slab, with a search for lower electronic states, 2 runs (162 to 203 atoms): 121 to 214 s each on 16 vCPUs (AMD EPYC, Intel Xeon).", "RPBE single point on a slab, with a search for lower electronic states, 2 runs (162 to 203 atoms): 101 to 263 s each on 16 vCPUs (Intel Xeon).", "rev-vdW-DF2 force constants of an adsorbate by finite differences in the DFT code, 7 runs (203 atoms): 1,874 to 8,159 s each on 16 vCPUs (AMD EPYC, Intel Xeon)."]}